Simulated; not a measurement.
{"formula": "CsRb2NpF6", "space_group": "C2/m", "property": "magnetic ordering temperature, exchange couplings and magnons", "method": {"name": "r²SCAN+U (U = 1 eV on Np) fit to collinear orders' energies, with a classical Monte Carlo", "program": "The DFT code and UppASD 6.0.2", "known_error": "Our tests had too few crystals with such spins to give its error."}, "notes": ["These values belong to the calculated collinear order, which may well not be the real one, and another order would have others.", "The couplings are from the energies of collinear orders, with the relaxed crystal held. 14 runs were made, in cells of up to 40 atoms. The k-meshes have 12 to 24 points.", "The remaining notes are on the crystal's structure and ground state.", "The ground state's moments on neptunium are the spins alone, without the orbital moments that spin–orbit coupling brings. The real moments on neptunium, and their order, may be quite different, or they may vanish.", "With spin–orbit coupling a gap in r²SCAN+U is usually too narrow, so it needn't be nearer the real one than the gap without.", "r²SCAN+U can choose the wrong magnetic order, or give one to a crystal that really has none."], "caution": "The crystal's structure or ground state is in some doubt; see the notes after the results.", "values": {"curie_temperature_K": null}, "structure": {"cell": {"a": 11.971, "b": 6.956, "c": 6.954, "beta": 123.79}, "sites": [["Cs", "2a", 0, 0, 0], ["Rb", "4i", 0.248, 0, 0.713], ["Np", "2d", 0, 0.5, 0.5], ["F", "4i", 0.2923, 0, 0.1494], ["F", "8j", 0.086, 0.2729, 0.3721]], "relaxed_in": "r²SCAN+U (U = 1 eV on Np)", "starting_structure": "a calculated one from the Alexandria database"}, "ground_state": {"method": "r²SCAN+U", "program": "dft", "energy_above_hull_meV_per_atom": 65, "magnetic_order": "ferromagnetic", "kind_of_order_is_decided_in_this_method": false}, "notes_on_the_results": {"notes": ["Because of the f moments of Np, none of the figures below is given as a value.", "They are fitted to E = −Σ J e·e over pairs of unit vectors, so a positive J favours parallel spins. There are 4 couplings, out to 7.1 Å, which take in those of longer bonds. Of the couplings, 1 is too small to tell from none, and taken as none. The fit misses the energies by 0.00 meV per spin, where those energies span 0.03 meV per spin. The spins are Np 4.0 μB, by the orders' net moments. Spin–orbit coupling is left out, and the functional describes the f moments of Np badly, so what follows may be far from the truth.", "No coupling reaches 0.01 meV, so its spins are as good as free, and there are no values.", "The remaining notes are on the crystal's structure and ground state.", "The magnetic order is undecided, since the lowest states are too close to rank with confidence."]}, "run_times": {"this_property": ["r²SCAN+U single point, 8 runs (spin-polarised): from 13 s (20 atoms, 24 k-points) to 1.8 min (40 atoms, 12 k-points) on 16 vCPUs, summing to 7.1 min.", "r²SCAN+U single point, 6 runs (20 atoms, 24 k-points, spin-polarised): 26 s to 2.1 min each on 4 vCPUs, summing to 6.7 min.", "Together these used 2.3 vCPU-hours."]}}